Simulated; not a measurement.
{"formula": "BaAgScTe2Se", "space_group": "Cmcm", "property": "point defect", "of": {"defect": "Te vacancy"}, "method": {"name": "HSE06 supercell at one k-point, with the atoms held where r²SCAN+rVV10 left them after a search in PBEsol, and corrected for its size", "program": "VASP 6.6.1, with our DFT code for the band gap and the permittivities, and pydefect 0.10.1 for the correction", "known_error": "Seven anion vacancies' levels were 0.5 eV from measured ones on average."}, "notes": ["Only the nearest neighbours are listed, so longer bonds may be left out.", "The remaining notes are on the crystal's structure and ground state.", "r²SCAN+rVV10 puts Cu's and Ag's filled d levels too high, so such a compound's gap is typically 0.6 to 1.1 eV too narrow, and can close.", "With spin–orbit coupling a gap in r²SCAN+rVV10 is usually too narrow, so it needn't be nearer the real one than the gap without."], "caution": "Some of these results are doubtful; see the notes after them.", "values": {"host_band_gap_eV": 1.24, "stable_charges": [2, 0], "further_charges_may_be_stable": true, "transition_levels": [{"charges": "+2/0", "above_valence_band_eV": 0.71, "below_conduction_band_eV": 0.53}]}, "structure": {"cell": {"a": 4.347, "b": 14.564, "c": 10.768}, "sites": [["Ag", "4c", 0, 0.472, 0.25], ["Ba", "4c", 0, 0.7425, 0.25], ["Sc", "4a", 0, 0, 0], ["Te", "8f", 0, 0.3635, 0.0432], ["Se", "4c", 0, 0.0722, 0.25]], "relaxed_in": "r²SCAN+rVV10", "starting_structure": "a calculated one from the Open Quantum Materials Database"}, "ground_state": {"method": "r²SCAN+rVV10", "program": "our DFT code", "energy_above_hull_meV_per_atom": 46, "magnetic_order": "none"}, "notes_on_the_results": {"notes": ["By its imaginary polar vibration the perfect crystal would distort at 0 K, and these numbers are for the undistorted form.", "Charges from +2 to 0 were calculated, in a supercell of 48 atoms whose images lie 9.8 Å apart. There, at one mean-value k-point, away from Γ, VASP relaxed six defect structures with PBEsol, and then, with r²SCAN+rVV10, the best at each charge that the defect held. A relaxation stops, often at its first step in the second functional, once it is predicted to gain under 4 meV more in the first or 8 meV in the second, and that gain is counted. One that runs out of steps may have up to 50 meV left. The size correction (after Kumagai and Oba) uses a static permittivity taken as 15 to over 200 by axis. In our DFT code's perturbation theory with r²SCAN a polar vibration is imaginary, at 23i cm⁻¹, so the crystal has no static permittivity of its own, and that vibration is taken as real and very soft.", "VASP then ran HSE06 on three of the defect's structures and on the perfect cell, with the atoms held. Those are the states that were stable in r²SCAN or might become so, and the hybrid hasn't tested any other charge. The valence-band top is the perfect cell's highest level, moved by r²SCAN's step from its k-point to the true top, and the gap of 1.2 eV is HSE06's by our DFT code. These values leave out spin–orbit coupling, which narrows the ground state's gap by 0.15 eV.", "As the Fermi level rises through the gap, the defect's charge goes from +2 to 0. (+2/0) lies 0.71 eV above the valence-band top and 0.53 eV below the conduction-band bottom. It takes more than one electron at once, but there the charge +1 lies 0.00 eV higher, so near that a negative U isn't shown. No negative state was found to be stable in the gap.", "Counting from the valence-band top, the study from r²SCAN+rVV10's energies, in the same gap, has (+2/+1) at 0.52 eV; (+1/0) at 0.54 eV.", "At a charge of +2, its nearest Ag (at first 2.73 Å away) moves about 0.9 Å outwards, and its 2 nearest Sc (at first 2.98 Å away) move about 0.4 Å outwards. At a charge of 0, one Ag atom nearby moves 1.1 Å towards the site, and then has 2 Se at 2.93 Å, 2 Sc at 2.97 to 3.00 Å and 2 Te at 3.08 to 3.69 Å.", "No run was made at a negative charge, since the search stops where PBEsol shows no level of the defect's own for more electrons, so such a state isn't ruled out."]}, "run_times": {"this_property": ["Our DFT code, r²SCAN single point, 2 runs (12 atoms): 11 s (48 k-points) and 18 s (120 k-points) on 4 vCPUs (AMD EPYC).", "Our DFT code, r²SCAN single point with band energies (12 atoms, 80 k-points, bands at 101 k-points): 14 s on 16 vCPUs (AMD EPYC).", "Our DFT code, r²SCAN single point with band energies, 2 runs (12 atoms): 19 s (80 k-points, bands at 18 k-points) and 27 s (81 k-points, bands at 4 k-points) on 4 vCPUs.", "Our DFT code, HSE06 single point with band energies (12 atoms, 48 k-points, bands at 1 k-point): 3.4 min on 16 vCPUs (Intel Xeon).", "Our DFT code, HSE06 single point (12 atoms, 48 k-points): 2.3 min on 16 vCPUs (Intel Xeon).", "Our DFT code, r²SCAN DFPT Γ-point phonons, permittivity and Born charges with their ground state (12 atoms, 80 k-points, 675-point k-mesh for the density and further k-points of its own for the field's response): 9.8 min on 16 vCPUs (Intel Xeon).", "Our DFT code, r²SCAN DFPT Γ-point phonons with their ground state (12 atoms, 288 k-points): 4.5 min on 16 vCPUs (Intel Xeon).", "pydefect, finite-size charge corrections, 10 runs: 2 to 4 s each on 4 vCPUs, summing to 31 s.", "Its runs, timed or not, include those on the perfect crystal, and the semilocal search for the defect's structures."]}}